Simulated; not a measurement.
{"formula": "BiO2", "space_group": "I4_1/amd", "property": "Bader charges", "method": {"name": "r²SCAN, with Bader's analysis of the density", "program": "our DFT code", "known_error": "In our tests on over 100 crystals, our DFT code's and VASP's mean charges of an element differed by 0.01 e in the median, and by about 0.3 e at most, in perchlorates, where our DFT code's match a calculation with all the electrons."}, "notes": ["A Bader charge is not an oxidation state: in a salt it's usually smaller, and in an alloy it also counts how the atoms share the space.", "Our own script averages the atoms' charges, and gives any maximum of the density on a bond between two like atoms of a non-metal or metalloid to those atoms.", "Electrons between the atoms, as in an electride, count as an atom's unless the density has a maximum there.", "The values leave out spin–orbit coupling."], "caution": "The crystal's structure or ground state is in some doubt; see the notes after the results.", "structure": {"origin_choice": 2, "cell": {"a": 4.241, "c": 11.665}, "sites": [["Bi", "4a", 0, 0.75, 0.125], ["O", "8e", 0, 0.25, 0.0699]], "relaxed_in": "r²SCAN", "starting_structure": "a calculated one from the Alexandria database"}, "values": {"mean_charges_e": {"Bi": 2.25, "O": -1.13}, "mean_basin_volumes_Å3": {"Bi": 17.0, "O": 17.8}}, "ground_state": {"method": "r²SCAN", "program": "our DFT code", "energy_above_hull_meV_per_atom": 124, "magnetic_order": "none"}, "notes_on_the_results": {"notes": ["The remaining notes are on the crystal's structure and ground state.", "The crystal lies 124 meV per atom above another structure of this formula, a measured one (COD 9009765) in space group C2/c.", "By the formula's charges, its Bi has a partly filled s shell, so in the real crystal those ions may split into two valences and open a gap. In our tests BaBiO₃, SrBiO₃ and BiO₂ were metals with one Bi site, but had gaps in lower forms with two."]}, "run_times": {"this_property": ["Our DFT code, r²SCAN single point with Bader charges (6 atoms, 864 k-points): 8 s on 4 vCPUs (AMD EPYC)."]}}